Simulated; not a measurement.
{"formula": "BiIrCl6", "space_group": "C2", "property": "refractive index and optical absorption", "method": {"name": "r²SCAN with spin–orbit coupling, by independent particles, with the shift that would give HSE06's gap without the coupling, and without excitons, local fields or phonons", "program": "dft", "known_error": "In our tests it missed 15 measured gaps of compounds of Tl, Pb or Bi by 0.4 eV on average, mostly too low, and eight refractive indices were 4% too high."}, "notes": ["Each transition is smeared by 0.1 eV, which limits how well an onset is placed.", "Local fields would lower the index and the absorption most for light polarised perpendicular to its layers. In our tests on four layered semiconductors, that index less the one within the layers was 0.2 to 0.6 too high, so a large birefringence may be half the real one, and a small one many times too small or of the wrong sign.", "If this gap lies between the filled and the empty d levels of Ir, excitations within that shell can absorb light far below it.", "The onsets share the error of HSE06's gap. We have no test on such crystals, and in our tests on nine compounds of Pd, Pt or Ir without moments, none an oxide, fluoride or chloride, HSE06 missed the measured gap by 0.3 eV on average, either way.", "The remaining notes are on the crystal's structure and ground state.", "Without spin–orbit coupling, the gap in r²SCAN+rVV10 of a compound of Pb, Bi or Po can be far wider than the real one, as it is in PbTe and Bi₂Te₃.", "With spin–orbit coupling a gap in r²SCAN+rVV10 is usually too narrow, so it needn't be nearer the real one than the gap without."], "values": {"refractive_index_at_long_wavelengths": 2.13, "electronic_permittivity": 4.52, "refractive_index_at_589_nm": 2.26, "refractive_index_at_589_nm_by_polarisation": {"perpendicular to the ab plane": 2.13, "along b": 2.32, "along a": 2.33}, "birefringence_at_long_wavelengths": 0.135, "birefringence_at_589_nm": 0.2, "abbe_number": null, "onset_of_direct_absorption_at_1_per_μm_eV": 2.66, "onset_above_band_gap_eV": 0.11, "onset_of_direct_absorption_at_10_per_μm_eV": 2.76, "direct_absorption_at_589_nm_per_μm": 0, "efficiency_of_an_ideal_solar_cell_0.5_μm_thick_by_direct_absorption_percent": 9.0}, "structure": {"cell": {"a": 6.519, "b": 11.321, "c": 6.152, "beta": 110.72}, "sites": [["Bi", "2a", 0, 0, 0], ["Ir", "2a", 0, 0.3318, 0], ["Cl", "4c", 0.2179, 0.3291, 0.7655], ["Cl", "4c", 0.2236, 0.4785, 0.2448], ["Cl", "4c", 0.2278, 0.1879, 0.2484]], "relaxed_in": "r²SCAN+rVV10", "starting_structure": "a calculated one from the Open Quantum Materials Database"}, "ground_state": {"method": "r²SCAN+rVV10", "program": "dft", "energy_above_hull_meV_per_atom": 40, "magnetic_order": "none"}, "notes_on_the_results": {"notes": ["Every transition is moved up by 1.00 eV, which without the coupling would make the least direct gap 3.09 eV, as in HSE06. The coupling narrows r²SCAN's least direct gap by 0.43 eV, to 1.66 eV, which the shift makes 2.66 eV. It narrows r²SCAN's band gap by 0.38 eV, and the same change turns the 2.94 eV in HSE06 into 2.56 eV.", "All polarisations reach 1 per μm together, at 2.66 eV.", "Up to 10 eV, the mean ε₂, smoothed by 0.1 eV, has peaks of 1.8 at 2.9 eV, 6.5 at 7.0 eV and 6.3 at 7.5 eV.", "The mean index rises by 0.2153 from 656 to 486 nm, for an Abbe number of 5.9, which doesn't count, since the crystal absorbs at or near those wavelengths.", "Sunlight (AM1.5G) offers 5.5 mA/cm² above the band gap of 2.56 eV, of which a film 500 nm thick on a mirror, with no reflection at its front, absorbs 4.4 by direct transitions. With only the radiative loss of a perfect absorber with that gap, a film's efficiency would be 9.0%.", "Without the coupling, by the same functional and shift, absorption would reach 1 per μm at 3.18 eV, which is 0.24 eV above its band gap of 2.94 eV; the spread between polarisations would be 0.08 eV; the index at 589 nm would be 2.15; the Abbe number would be 18.4; a film's efficiency would be 2.7%.", "HSE06's own gap with the coupling is 2.38 eV, where this spectrum takes 2.56."]}, "run_times": {"this_property": ["r²SCAN single point, 2 runs (8 atoms): 19 s (40 k-points) and 32 s (192 k-points) on 4 vCPUs (Intel Xeon).", "r²SCAN single point with band energies, 3 runs (8 atoms, 40 k-points): from 15 s (bands at 25 k-points) to 39 s (bands at 112 k-points) on 4 vCPUs (Intel Xeon), summing to 77 s.", "HSE06 single point with band energies (8 atoms, 40 k-points, bands at 5 k-points): 17 s on 16 vCPUs (Intel Xeon).", "r²SCAN+SOC single point with band energies (8 atoms, 40 k-points, with a search for the band edges over many further k-points): 20 s on 16 vCPUs (Intel Xeon).", "r²SCAN+SOC single point with independent-particle optics (8 atoms, 100 k-points, 2,700-point k-mesh for the optics, 162 bands): 20 min on 16 vCPUs (Intel Xeon).", "r²SCAN single point with independent-particle optics (8 atoms, 100 k-points, 2,700-point k-mesh for the optics, 81 bands): 2.5 min on 16 vCPUs (Intel Xeon).", "r²SCAN single point with independent-particle optics (8 atoms, 100 k-points, 81 bands, k·p interpolation between the k-points): 43 s on 4 vCPUs (AMD EPYC).", "Together these used 6.4 vCPU-hours."]}}